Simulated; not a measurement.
{"formula": "SnO2", "space_group": "P4_2/mnm", "property": "lattice thermal conductivity", "of": {"temperature_K": 300}, "method": {"name": "the phonons' Boltzmann equation with three-phonon, four-phonon and isotope scattering, and wave-like tunnelling between branches, on forces from r²SCAN", "program": "The DFT code, phono3py 4.13 and FourPhonon 1.3, with our own scripts for the force constants", "known_error": "In our test of r²SCAN near 300 K on 44 crystals that are bonded in three dimensions, it lay typically 13% above single crystals' measured values and 50% above polycrystals', and one in ten was off by a factor of 2."}, "notes": ["The conductivity is a mean over directions, for the perfect lattice as it is at 0 K, whether or not that survives to this temperature.", "The force constants were fitted to the forces in 108 randomly displaced supercells, with Born charges found by perturbation theory with r²SCAN.", "The strongest bonds set the cubic forces' share, which says little of a loosely held atom.", "The carriers' medians are weighted by the heat that each mode carries, and that of the free path needn't be the product of the other two. These medians follow whichever modes still carry the heat, so more scattering can raise them.", "Branches are counted from the lowest at each wavevector.", "The phonons' mesh has 2,057 wavevectors, and a listed mode's share of the heat is that of all its equivalent wavevectors together. The modes nearest Γ also stand for the longer waves that the mesh misses, so their shares, and those of the lowest frequencies, depend on the mesh.", "The grains' walls are taken to scatter every phonon. The values by axis within one grain have the bulk crystal's tunnelling.", "Wavevectors q are in the reciprocal axes of the conventional cell.", "The values leave out spin–orbit coupling.", "The remaining notes are on the crystal's structure and ground state.", "The gap of an oxide of Zn, Cd, In or tetravalent Sn in r²SCAN is often half the real one."], "values": {"conductivity_W_per_m_K": 45, "conductivity_by_axis_W_per_m_K": {"a": 39, "b": 39, "c": 59}, "isotopically_pure_conductivity_W_per_m_K": 48, "conductivity_in_100_nm_grains_W_per_m_K": 23, "conductivity_by_axis_within_one_100_nm_grain_W_per_m_K": {"a": 20, "b": 20, "c": 31}, "frequency_below_which_heat_is_carried_in_100_nm_grains_cm-1": {"50%": 140, "90%": 274}, "percent_of_heat_by_the_lowest_three_branches_in_100_nm_grains": 60, "lattice_thermal_diffusivity_mm2_per_s": 18, "isochoric_heat_capacity_MJ_per_m3_K": 2.54, "heat_carriers": {"median_free_path_nm": 79, "median_speed_km_per_s": 3.8, "median_lifetime_ps": 19, "percent_of_heat_capacity_that_carries_half_the_heat": 2.7}, "frequency_below_which_heat_is_carried_cm-1": {"50%": 104, "90%": 231}, "percent_of_heat_by_frequency_cm-1": {"0 to 50": 22, "50 to 100": 25, "100 to 150": 24, "150 to 200": 15, "200 to 250": 6, "250 to 300": 5, "over 300": 3}, "percent_of_heat_by_branch": {"1": 29, "2": 22, "3": 24, "4": 8, "5": 6, "6": 3, "7 to 18": 8}, "modes_that_carry_the_most_heat": [{"branch": 3, "at": "q = (1/11, 0, 1/17)", "equivalent_wavevectors": 8, "frequency_cm-1": 63, "speed_km_per_s": 7.2, "lifetime_ps": 80, "percent_of_heat": 3.2}, {"branch": 3, "at": "q = (0, 0, 1/17)", "equivalent_wavevectors": 2, "frequency_cm-1": 49, "speed_km_per_s": 7.9, "lifetime_ps": 200, "percent_of_heat": 2.7}, {"branch": 1, "at": "q = (1/11, 0, 0)", "equivalent_wavevectors": 4, "frequency_cm-1": 24, "speed_km_per_s": 3.7, "lifetime_ps": 410, "percent_of_heat": 2.7}, {"branch": 1, "at": "q = (1/11, 0, 1/17)", "equivalent_wavevectors": 8, "frequency_cm-1": 31, "speed_km_per_s": 3.5, "lifetime_ps": 210, "percent_of_heat": 2.0}, {"branch": 3, "at": "q = (1/11, 0, 0)", "equivalent_wavevectors": 4, "frequency_cm-1": 39, "speed_km_per_s": 6.0, "lifetime_ps": 120, "percent_of_heat": 2.0}, {"branch": 2, "at": "q = (0, 0, 1/17)", "equivalent_wavevectors": 2, "frequency_cm-1": 23, "speed_km_per_s": 3.8, "lifetime_ps": 390, "percent_of_heat": 1.2}, {"branch": 1, "at": "q = (0, 0, 1/17)", "equivalent_wavevectors": 2, "frequency_cm-1": 23, "speed_km_per_s": 3.8, "lifetime_ps": 390, "percent_of_heat": 1.2}, {"branch": 1, "at": "q = (2/11, 1/11, 1/17)", "equivalent_wavevectors": 16, "frequency_cm-1": 49, "speed_km_per_s": 4.0, "lifetime_ps": 64, "percent_of_heat": 1.2}], "heat_capacity_weighted_anharmonic_linewidth_percent_of_frequency": 0.68, "cubic_forces_at_classical_thermal_displacements_percent_of_harmonic": 13, "four_phonon_percent_of_heat_carrying_phonons_scattering": 4, "tunnelling_percent_of_conductivity": 0}, "measured": ["The measured thermal conductivity of the lattice is 98 W/(m K), along c, at 300 K, on a single crystal, the higher of two values, the other being 55 (quoted by Toher et al., arXiv:1407.7789, 2014).", "Defects scatter too, so a real sample's value tends to lie below a perfect crystal's.", "Measured: thermal conductivity 0.295 W/(cm K) (ceramic, 338.2 K, 98 wt% SnO2, bulk density 6.5 g/cm3).", "Measured: thermal conductivity 55 W/(m K) (rutile, in the basal plane).", "Measured: thermal conductivity 98 W/(m K) (along c, 300 K).", "Measured: thermal conductivity 0.302 W/(cm K) (ceramic, 310.5 K, 98 wt% SnO2, bulk density 6.56 g/cm3).", "Measured: thermal conductivity 0.295 W/(cm K) (ceramic, 314.6 K, 98 wt% SnO2, bulk density 6.62 g/cm3)."], "structure": {"cell": {"a": 4.76, "c": 3.201}, "sites": [["Sn", "2a", 0, 0, 0], ["O", "4f", 0.3059, 0.3059, 0]], "relaxed_in": "r²SCAN", "starting_structure": "a calculated one from the Materials Project"}, "ground_state": {"method": "r²SCAN", "program": "dft", "energy_above_hull_meV_per_atom": 0, "magnetic_order": "none"}, "notes_on_the_results": {"notes": ["The conductivity would be 4% higher without four-phonon scattering, and 1% higher in the relaxation-time approximation.", "Our own correction for the longest sound waves, which phono3py's mesh samples poorly, gives 9% of the conductivity.", "By the fitted force constants, the lowest optical mode at Γ is 119 cm⁻¹, moving the atoms mostly perpendicular to c, with 100% of its kinetic energy on O; and the lowest mode of the waves that double the cell, at M, is 82 cm⁻¹, moving the atoms mostly perpendicular to c, with 90% of its kinetic energy on Sn.", "A separate calculation of its harmonic spectrum, by frozen waves, found no imaginary mode at its own wavevectors.", "The remaining notes are on the crystal's structure and ground state.", "The crystal's relaxation began in space group Pnnm with 6 atoms in the primitive cell, and ended within 0.03 Å of the higher symmetry of space group P4_2/mnm."]}, "run_times": {"this_property": ["Drawing of randomly displaced supercells: 1 s on 4 vCPUs (Intel Xeon).", "r²SCAN single point, 110 runs: from 6 s (18 atoms, 3×3×3 k-mesh) to 20 s (30 atoms, 24 k-points) on 4 vCPUs (AMD EPYC), summing to 22 min.", "r²SCAN single point, 2 runs (30 atoms, 36 k-points): 10 to 11 s each on 16 vCPUs (AMD EPYC).", "r²SCAN DFPT permittivity and Born charges with their ground state (6 atoms, 192 k-points, further k-points of its own for the field's response): 25 s on 4 vCPUs (AMD EPYC).", "phono3py and FourPhonon, phonon Boltzmann transport with three-phonon scattering and randomly sampled four-phonon processes, after a fit of force constants to given forces (6 atoms, 2,057 three-phonon q-points): 4.1 min on 16 vCPUs (AMD EPYC).", "Together these used 2.7 vCPU-hours."]}}